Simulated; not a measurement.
{"formula": "Y2Co(SO4)2(TeO3)2", "space_group": "P-1", "property": "phonon spectrum", "method": {"name": "harmonic phonons by finite displacements in r²SCAN+U", "program": "The DFT code for the forces and phonopy 4.13 for the interpolation, with our own scripts for the force constants and sums", "known_error": "In our tests of r²SCAN on magnetic insulators, mostly with a U, the highest optical frequency at Γ, without any longitudinal shift, was typically 1% from the measured one and at worst 35% (17 crystals), and the entropy, which lacks the spins' part, up to 22% too low (4)."}, "notes": ["The force constants are from frozen waves at 8 distinct wavevectors, on a superlattice that is at least 10 Å across.", "The LO–TO splitting is from Born charges and ε∞ found by perturbation theory with PBEsol+U, on the crystal as relaxed in PBEsol+U, with a U of 3.32 eV on Co, so the longitudinal modes and the highest frequency are less sure than the rest.", "The optical frequencies at Γ are without the shift of the longitudinal modes.", "The sums over the modes are given whether or not the crystal survives to each temperature, and leave out anharmonicity, thermal expansion and the spins' part.", "An instability between the calculated wavevectors could be missed, as could a weak one to a uniform strain.", "The Debye temperature is that of a Debye spectrum with the same mean frequency, and can lie far from the usual one, which rests on the sound waves.", "Wavevectors q are in the reciprocal axes of the conventional cell.", "The values leave out spin–orbit coupling.", "The remaining notes are on the crystal's structure and ground state.", "A crystal with this formula and space group has been made, but this one began from another, predicted structure, and needn't have the same arrangement of atoms.", "In our tests on oxides, the gap in r²SCAN with a U missed measured ones by 0.5 eV on average, and was about as often too wide as too narrow.", "r²SCAN+U can choose the wrong magnetic order, or give one to a crystal that really has none."], "caution": "Some of these results are doubtful; see the notes after them.", "structure": {"cell": {"a": 5.449, "b": 8.075, "c": 8.086, "alpha": 112.87, "beta": 96.01, "gamma": 107.41}, "sites": [["Y", "2i", 0.3409, 0.473, 0.2648], ["Co", "1a", 0, 0, 0], ["Te", "2i", 0.3719, 0.8515, 0.7365], ["S", "2i", 0.0788, 0.2689, 0.7788], ["O", "2i", 0.0418, 0.9186, 0.2162], ["O", "2i", 0.0547, 0.762, 0.8015], ["O", "2i", 0.1317, 0.6931, 0.3142], ["O", "2i", 0.2075, 0.4272, 0.9678], ["O", "2i", 0.2845, 0.2611, 0.673], ["O", "2i", 0.3697, 0.6089, 0.5737], ["O", "2i", 0.4018, 0.1625, 0.0788]], "relaxed_in": "r²SCAN+U (U = 2.3 eV on Co)", "starting_structure": "a calculated one from the Alexandria database"}, "values": {"has_imaginary_modes": false, "highest_frequency_cm-1": 1204, "optical_frequencies_at_gamma_cm-1": [62, 77, 84, 91, 93, 107, 115, 130, 135, 145, 150, 151, 154, 173, 174, 184, 196, 199, 204, 219, 226, 229, 241, 245, 253, 258, 267, 270, 284, 300, 364, 398, 413, 423, 445, 454, 462, 465, 471, 480, 591, 592, 602, 603, 641, 651, 654, 659, 698, 713, 767, 784, 1015, 1017, 1091, 1096, 1114, 1117, 1136, 1140], "highest_longitudinal_frequency_at_gamma_cm-1": 1202, "frequencies_at_zone_boundary_cm-1": {"q = (1/2, 0, 1/2)": [26, 59, 73, 81, 91, 101, 102, 110, 111, 120, 127, 134, 142, 145, 146, 166, 178, 183, 185, 197, 198, 220, 223, 226, 227, 240, 242, 253, 256, 263, 274, 284, 311, 384, 405, 409, 427, 444, 449, 461, 464, 468, 491, 591, 597, 603, 606, 647, 653, 661, 680, 691, 750, 774, 776, 1015, 1015, 1103, 1103, 1108, 1117, 1159, 1159], "q = (0, 0, 1/2)": [28, 50, 53, 64, 71, 91, 93, 93, 98, 104, 129, 139, 142, 148, 156, 162, 176, 180, 187, 190, 201, 203, 219, 224, 227, 233, 244, 254, 262, 270, 277, 311, 314, 360, 404, 414, 425, 446, 452, 461, 471, 471, 485, 592, 593, 604, 606, 650, 657, 658, 667, 712, 729, 765, 786, 1016, 1017, 1095, 1097, 1108, 1133, 1142, 1170], "q = (0, 1/2, 1/2)": [28, 38, 64, 79, 80, 82, 99, 102, 110, 111, 123, 131, 138, 144, 151, 164, 166, 177, 183, 189, 208, 210, 218, 220, 234, 241, 252, 253, 257, 266, 292, 296, 305, 365, 397, 413, 423, 443, 456, 463, 465, 471, 504, 591, 594, 603, 610, 644, 649, 659, 660, 703, 714, 780, 783, 1015, 1018, 1094, 1096, 1112, 1118, 1146, 1204], "q = (0, 1/2, 0)": [47, 49, 59, 70, 78, 88, 89, 100, 105, 117, 120, 123, 144, 144, 149, 164, 168, 180, 186, 188, 209, 209, 219, 229, 235, 243, 246, 249, 259, 274, 279, 302, 314, 359, 401, 416, 427, 445, 457, 462, 472, 474, 485, 591, 594, 601, 602, 654, 655, 659, 667, 707, 709, 772, 793, 1015, 1017, 1096, 1097, 1123, 1135, 1141, 1159], "q = (1/2, 1/2, 1/2)": [48, 69, 69, 78, 90, 102, 110, 112, 117, 118, 127, 130, 135, 150, 153, 160, 171, 174, 178, 194, 205, 217, 227, 231, 233, 240, 243, 254, 258, 262, 275, 283, 312, 390, 400, 412, 412, 447, 454, 465, 467, 469, 482, 593, 593, 602, 606, 646, 654, 655, 671, 716, 744, 769, 778, 1014, 1016, 1099, 1101, 1110, 1116, 1154, 1166], "q = (1/2, 1/2, 0)": [60, 62, 75, 80, 90, 103, 105, 112, 120, 121, 131, 134, 146, 152, 156, 165, 167, 177, 178, 193, 198, 220, 222, 222, 225, 239, 239, 260, 265, 268, 276, 278, 308, 382, 404, 405, 423, 446, 454, 464, 466, 467, 490, 594, 594, 602, 609, 650, 654, 659, 679, 690, 752, 776, 777, 1014, 1016, 1102, 1105, 1113, 1114, 1151, 1166], "q = (1/2, 0, 0)": [66, 67, 70, 83, 94, 95, 101, 106, 111, 119, 130, 130, 145, 151, 157, 162, 168, 175, 181, 198, 203, 217, 221, 222, 238, 238, 243, 254, 256, 262, 278, 280, 308, 395, 402, 414, 414, 442, 450, 458, 468, 476, 484, 592, 595, 605, 606, 650, 652, 654, 670, 720, 746, 765, 779, 1015, 1016, 1100, 1102, 1108, 1113, 1145, 1184]}, "dispersion_cm-1": {"(ζ, 0, 0)": {"ζ = 0": [0, 0, 0, 62, 79, 84, 93, 94, 107, 116, 130, 135, 145, 151, 151, 154, 173, 177, 187, 196, 199, 208, 219, 226, 229, 242, 251, 253, 261, 270, 280, 300, 306, 364, 398, 423, 425, 449, 454, 462, 465, 471, 485, 592, 593, 602, 604, 651, 654, 659, 663, 713, 729, 777, 784, 1015, 1017, 1096, 1096, 1117, 1135, 1140, 1167], "ζ = 1/4*": [33, 44, 62, 80, 83, 98, 100, 105, 112, 118, 130, 134, 143, 148, 152, 154, 170, 176, 182, 190, 205, 211, 221, 227, 230, 244, 247, 254, 261, 264, 277, 290, 309, 375, 402, 415, 424, 444, 452, 461, 469, 472, 484, 592, 592, 603, 607, 650, 653, 655, 669, 716, 736, 772, 783, 1015, 1017, 1095, 1104, 1111, 1126, 1139, 1176], "ζ = 1/2": [66, 67, 70, 83, 94, 95, 101, 106, 111, 119, 130, 130, 145, 151, 157, 162, 168, 175, 181, 198, 203, 217, 221, 222, 238, 238, 243, 254, 256, 262, 278, 280, 308, 395, 402, 414, 414, 442, 450, 458, 468, 476, 484, 592, 595, 605, 606, 650, 652, 654, 670, 720, 746, 765, 779, 1015, 1016, 1100, 1102, 1108, 1113, 1145, 1184]}, "(0, ζ, 0)": {"ζ = 0": [0, 0, 0, 62, 79, 84, 92, 93, 107, 118, 130, 135, 145, 151, 153, 156, 173, 174, 190, 196, 199, 210, 219, 226, 229, 244, 253, 254, 258, 270, 277, 300, 312, 364, 403, 418, 423, 445, 454, 462, 466, 471, 493, 591, 592, 602, 603, 651, 654, 659, 667, 705, 713, 784, 785, 1015, 1017, 1096, 1097, 1117, 1134, 1140, 1158], "ζ = 1/4*": [27, 32, 43, 63, 81, 86, 89, 96, 111, 117, 121, 132, 142, 147, 152, 160, 169, 180, 185, 194, 202, 214, 217, 229, 230, 241, 247, 255, 260, 271, 279, 299, 314, 362, 402, 416, 426, 445, 455, 463, 467, 472, 490, 591, 593, 602, 603, 653, 654, 659, 667, 705, 712, 777, 791, 1015, 1017, 1096, 1097, 1119, 1137, 1138, 1159], "ζ = 1/2": [47, 49, 59, 70, 78, 88, 89, 100, 105, 117, 120, 123, 144, 144, 149, 164, 168, 180, 186, 188, 209, 209, 219, 229, 235, 243, 246, 249, 259, 274, 279, 302, 314, 359, 401, 416, 427, 445, 457, 462, 472, 474, 485, 591, 594, 601, 602, 654, 655, 659, 667, 707, 709, 772, 793, 1015, 1017, 1096, 1097, 1123, 1135, 1141, 1159]}, "(0, 0, ζ)": {"ζ = 0": [0, 0, 0, 62, 77, 84, 93, 94, 107, 116, 130, 135, 145, 151, 154, 156, 173, 174, 184, 196, 199, 205, 220, 226, 229, 245, 253, 257, 265, 268, 270, 300, 327, 364, 404, 414, 423, 446, 454, 462, 467, 471, 481, 591, 592, 602, 606, 650, 654, 659, 667, 713, 733, 767, 784, 1016, 1017, 1092, 1096, 1116, 1117, 1140, 1179], "ζ = 1/4*": [17, 32, 37, 66, 75, 79, 89, 96, 102, 116, 131, 136, 141, 148, 154, 160, 175, 179, 180, 194, 203, 205, 219, 225, 228, 239, 250, 255, 259, 269, 276, 302, 323, 362, 405, 414, 424, 446, 453, 461, 469, 471, 483, 591, 593, 603, 606, 650, 656, 658, 667, 713, 731, 766, 785, 1016, 1017, 1094, 1096, 1110, 1127, 1140, 1176], "ζ = 1/2": [28, 50, 53, 64, 71, 91, 93, 93, 98, 104, 129, 139, 142, 148, 156, 162, 176, 180, 187, 190, 201, 203, 219, 224, 227, 233, 244, 254, 262, 270, 277, 311, 314, 360, 404, 414, 425, 446, 452, 461, 471, 471, 485, 592, 593, 604, 606, 650, 657, 658, 667, 712, 729, 765, 786, 1016, 1017, 1095, 1097, 1108, 1133, 1142, 1170]}}, "density_of_states": {"bin_width_cm-1": 100, "percent_of_modes": [10, 21, 19, 4, 14, 3, 10, 6, 0, 0, 5, 8, 0]}, "mean_frequency_cm-1": 426, "mean_frequency_by_element_cm-1": {"Y": 181, "Co": 214, "Te": 183, "S": 687, "O": 474}, "debye_temperature_of_the_mean_frequency_K": 818, "widest_gap_cm-1": 221, "branch_groups": [{"branches": 33, "range_cm-1": [0, 327], "kinetic_energy_percent": {"O": 52, "Y": 18, "Te": 16}}, {"branches": 4, "range_cm-1": [359, 428], "kinetic_energy_percent": {"O": 90}}, {"branches": 6, "range_cm-1": [442, 515], "kinetic_energy_percent": {"O": 95}}, {"branches": 4, "range_cm-1": [589, 614], "kinetic_energy_percent": {"O": 75, "S": 24}}, {"branches": 8, "range_cm-1": [641, 793], "kinetic_energy_percent": {"O": 88}}, {"branches": 2, "range_cm-1": [1014, 1018], "kinetic_energy_percent": {"O": 99}}, {"branches": 6, "range_cm-1": [1091, 1204], "kinetic_energy_percent": {"O": 56, "S": 43}}], "zero_point_energy_meV_per_atom": 79.3, "vibrational_free_energy_meV_per_atom": {"50 K": 79, "100 K": 77, "200 K": 67, "298 K": 49, "600 K": -37, "1000 K": -205}, "vibrational_entropy_J_per_K_mol_atoms": {"50 K": 1.9, "100 K": 6.0, "200 K": 13.8, "298 K": 20.1, "600 K": 34.2, "1000 K": 45.9}, "isochoric_heat_capacity_J_per_K_mol_atoms": {"50 K": 3.6, "100 K": 8.4, "200 K": 14.2, "298 K": 17.6, "600 K": 22.1, "1000 K": 23.8}, "isochoric_specific_heat_at_298_K_J_per_g_K": 0.473, "mean_on_site_force_constant_N_per_m": {"Y": 218, "Co": 191, "Te": 488, "S": 1231, "O": 302}, "rms_displacement_along_one_axis_at_298_K_Å": null, "rms_displacement_along_one_axis_at_0_K_Å": {"Y": 0.039, "Co": 0.042, "Te": 0.036, "S": 0.043, "O": 0.063}, "rms_displacement_by_axis_at_298_K_Å": null}, "ground_state": {"method": "r²SCAN+U", "program": "dft", "energy_above_hull_meV_per_atom": 0, "magnetic_order": "ferromagnetic", "kind_of_order_is_decided_in_this_method": false}, "notes_on_the_results": {"notes": ["The zone's boundary is listed only where a wave doubles the cell. The softest mode there has 35% of its kinetic energy on O, 30% on Y and 21% on Te. O moves furthest.", "In the interpolation, a few waves near zero frequency give 12% of the atoms' mass-weighted mean square displacement when warm. So the displacements at 298 K are unsettled and may be far off, and those at 0 K and the sums at 50 to 200 K are less sure than the rest.", "The forces are those of its calculated ferromagnetic order at 0 K.", "The dispersion's lines are in the reciprocal axes of the conventional cell, and run from Γ up to the wave that doubles the primitive cell. A point with * is interpolated, which is least sure for the lowest branches, and can make a real mode imaginary. At ζ = 0 the longitudinal modes have their shift for that direction. Here the interpolation may well make the lowest modes too soft.", "The remaining notes are on the crystal's structure and ground state.", "The magnetic order is undecided, since the lowest states are too close to rank with confidence.", "The gap depends on the order: in r²SCAN+U and on the same k-points, another state, with opposed spins and no net moment, has a gap that is 0.11 eV wider."]}, "run_times": {"this_property": ["r²SCAN+U single point, 308 runs (spin-polarised): from 30 s (21 atoms, 64 k-points) to 4.9 min (42 atoms, 32 k-points) on 16 vCPUs (Intel Xeon), summing to 8.6 h.", "PBEsol+U single point, 3 runs (21 atoms, spin-polarised): from 11 s (45 k-points) to 51 s (160 k-points) on 16 vCPUs (Intel Xeon), summing to 75 s.", "PBEsol+U single point, 2 runs (21 atoms, 24 k-points, spin-polarised, light settings): 16 to 20 s each on 4 vCPUs (Intel Xeon).", "PBEsol+U search for the lowest filling of the orbitals, 2 runs (21 atoms, 12 k-points, spin-polarised, light settings): 25 s to 3.3 min each on 4 vCPUs (Intel Xeon).", "PBEsol+U relaxation (21 atoms, 45 k-points, spin-polarised, 9 steps): 52 s on 16 vCPUs (Intel Xeon).", "PBEsol+U single point with band energies, 2 runs (21 atoms, 160 k-points, spin-polarised): 24 s (bands at 67 k-points) and 63 s (bands at 152 k-points) on 16 vCPUs (Intel Xeon).", "PBEsol+U DFPT permittivity and Born charges with their ground state (21 atoms, 45 k-points, further k-points of its own for the field's response, spin-polarised): 4.2 min on 16 vCPUs (Intel Xeon).", "phonopy, phonon spectrum and thermal properties from given force constants (21 atoms): 10 s on 4 vCPUs (AMD EPYC).", "phonopy, phonon density of states from given force constants (21 atoms): 4 s on 4 vCPUs (AMD EPYC).", "phonopy, phonon dispersion from given force constants (21 atoms): 3 s on 4 vCPUs (AMD EPYC).", "Together these used 140 vCPU-hours."]}}